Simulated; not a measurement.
{"conductor": "Ru (hcp)", "boundary": "(10-13)[1-210] symmetric tilt boundary", "disorientation_deg": 62, "guest": "Ti", "series": ["The resistance that guests add to the (10-13)[1-210] symmetric tilt boundary of Ru (hcp)", "The resistance that Ti adds to conductors' grain boundaries"], "method": "Landauer transmission at zero bias between two semi-infinite perfect crystals, from plane-wave PAW DFT in our DFT code, in r²SCAN, PBEsol and LAK (the meta-GGA of Lebeda, Aschebrock and Kümmel), all on one structure. The junction's potential comes from a slab of 78 atoms, with about 15 Å or more of each crystal, k-points that span 38 Å or more, a Gaussian smearing of 0.1 eV and no search for lower electronic states. Each crystal's potential comes from a bulk run of its own. The plane waves fade out smoothly around 450 eV in r²SCAN, 360 eV in PBEsol and 570 eV in LAK. The conductance per area, G, is averaged over the electrons' energies at 300 K, with the atoms at rest, and is summed over 1,097 inequivalent k-points in r²SCAN, which the program refined. With G₁ and G₂ the perfect crystals' ballistic conductances, the specific resistance is 1/G − (1/G₁ + 1/G₂)/2, a formula that takes the arriving electrons' directions to be randomised. 1 fΩ m² is 10⁻¹⁵ Ω m². Those sizes and methods are of the cell with 4.5 guests per nm². The clean boundary has the same cutoffs, in its own repeat.", "structure_found_by": "The clean boundary is flat, ordered and at 0 K. 1,768 trials on interatomic potentials, ranked by the learned potential PET-MAD, proposed its forms. r²SCAN relaxed the best in a periodic bicrystal, whose boundaries are about 13 Å apart, and this is the lowest that ended soundly, or the simplest that ties with it. It was then set between two perfect crystals at r²SCAN's lattice, which were held at the offset of that bicrystal's grains, and r²SCAN relaxed the 18 Å between them again, in a slab with about 7 Å or more of each. At 1.5 guests per nm², a learned potential proposed the guest's sites, r²SCAN relaxed 6 of them, and the lowest sound one was taken. Each denser cell starts from that site in a smaller repeat, with no new search, so it needn't be the lowest form at its coverage, and whether it would form wasn't calculated. Every cell was relaxed as a bicrystal with guests at one of its two boundaries, whose grains could part and slide, and then between perfect crystals as the clean one was. The guests are an ordered array, and not a random one. The dilute guest had no moment over 0.1 μB, so no cell has spin.", "tests": "On 15 ordered grain boundaries in 11 conductors, 25 Å of each crystal in the slab changed the resistance by at most 0.5%. Relaxing a region about 10 Å thicker around each of those boundaries changed its resistance by at most 2%. As a second code, SIESTA with TBtrans repeated 200 of our smaller ordered boundaries in PBEsol, on the same structures and by the same formula. Of those, 95 had a guest, and 183 were drawn at random. It gave no result on 2 more. Our DFT code's whole resistance differed from SIESTA's by a median 1.3%, and by at most 20%. In seven null tests, in which the guest was the host's own atom in a shaken supercell, the resistance came within 1.5% of the clean boundary's, and our margin for a real change is twice that. Without the refined run, what the guests add in the main method moved by a median 0.2% of the clean boundary's resistance, and by at most 3%, in 51 cells of 19 cases. A null test at copper's coherent twin was then 3.6% off, so without that run the margin is 7% at a boundary that reflects under a tenth.", "lab_check": "We found no usable measurement of what a known amount of an impurity adds to a boundary's resistance. On elemental metals' clean boundaries this method missed its lab check, as in earlier studies, since real polycrystals resisted up to several times as much.", "the_dilute_site": {"about": "In r²SCAN, PBEsol and RPBE, on r²SCAN's structures, scaled to each method's lattice, at a fixed length and at 0 K. A negative energy favours the boundary over the guest's lowest site in the bulk. In 20 tests, twice the area moved such an energy by about 0.04 eV on average (3 to 6% of the mean size), and by 0.2 eV at most. The lab check above isn't of these energies.", "sort": "in place of Ru", "distance_from_the_boundary's_plane_A": 0.0, "segregation_energy_eV": {"r²SCAN": -0.43, "PBEsol": -0.44, "RPBE": -0.41}}, "by_coverage": [{"guests_per_nm2": 1.5, "guests'_spacing_along_their_rows_and_between_those_A": [8.1, 8.2], "doubts": ["Some of these results are doubtful; see the notes after them."], "results": {"r²SCAN": {"specific_resistance_fOhm_m2": 0.392, "conductance_per_fOhm_m2": 1.043, "perfect_crystal's_ballistic_conductance_per_fOhm_m2": 1.76, "percent_of_channels_reflected": 40.9, "program's_estimate_of_the_k_sum's_error_in_the_conductance_percent": 0.8}, "PBEsol": {"specific_resistance_fOhm_m2": 0.392, "conductance_per_fOhm_m2": 1.039, "perfect_crystal's_ballistic_conductance_per_fOhm_m2": 1.75, "percent_of_channels_reflected": 40.7, "program's_estimate_of_the_k_sum's_error_in_the_conductance_percent": 0.7}, "LAK": {"specific_resistance_fOhm_m2": 0.394, "conductance_per_fOhm_m2": 1.043, "perfect_crystal's_ballistic_conductance_per_fOhm_m2": 1.77, "percent_of_channels_reflected": 41.1, "program's_estimate_of_the_k_sum's_error_in_the_conductance_percent": 0.8}}, "clean_boundary's_specific_resistance_fOhm_m2": {"r²SCAN": 0.319, "PBEsol": 0.32, "LAK": 0.319}, "added_resistance_fOhm_m2": {"r²SCAN": 0.073, "PBEsol": 0.072, "LAK": 0.076}, "added_as_percent_of_the_clean": {"r²SCAN": 23, "PBEsol": 22, "LAK": 24}, "agreement": "All 3 methods with a value have it raise the resistance, by 22% to 24%.", "in_r²SCAN": {"guest's_neighbours_within_1.25_times_its_shortest_bonds_A": {"Ru": [2.71, 2.71, 2.74, 2.74, 2.74, 2.74, 2.74, 2.74, 2.8, 2.8, 2.8, 2.8]}, "widening_over_the_clean_boundary_A": 0.02, "grains'_slide_from_the_start_A": 0.0, "largest_change_in_a_distance_under_3.5_A_from_the_start_A": 0.01, "guest's_Bader_charge_e": 1.47}, "notes_on_the_results": {"doubts": ["In r²SCAN and PBEsol and LAK this cell or the clean one lacks the second, refined self-consistent run, so their difference is less sure.", "In the transmission's longer slab r²SCAN leaves a force of 0.16 eV/Å on a relaxed atom."]}}, {"guests_per_nm2": 2.25, "guests'_spacing_along_their_rows_and_between_those_A": [5.4, 8.2], "doubts": ["Some of these results are doubtful; see the notes after them."], "results": {"r²SCAN": {"specific_resistance_fOhm_m2": 0.439, "conductance_per_fOhm_m2": 0.9921, "perfect_crystal's_ballistic_conductance_per_fOhm_m2": 1.76, "percent_of_channels_reflected": 43.5, "program's_estimate_of_the_k_sum's_error_in_the_conductance_percent": 0.9}, "PBEsol": {"specific_resistance_fOhm_m2": 0.437, "conductance_per_fOhm_m2": 0.9911, "perfect_crystal's_ballistic_conductance_per_fOhm_m2": 1.75, "percent_of_channels_reflected": 43.3, "program's_estimate_of_the_k_sum's_error_in_the_conductance_percent": 0.9}, "LAK": {"specific_resistance_fOhm_m2": 0.443, "conductance_per_fOhm_m2": 0.9898, "perfect_crystal's_ballistic_conductance_per_fOhm_m2": 1.76, "percent_of_channels_reflected": 43.9, "program's_estimate_of_the_k_sum's_error_in_the_conductance_percent": 0.9}}, "clean_boundary's_specific_resistance_fOhm_m2": {"r²SCAN": 0.319, "PBEsol": 0.32, "LAK": 0.319}, "added_resistance_fOhm_m2": {"r²SCAN": 0.12, "PBEsol": 0.117, "LAK": 0.125}, "added_as_percent_of_the_clean": {"r²SCAN": 38, "PBEsol": 36, "LAK": 39}, "agreement": "All 3 methods with a value have it raise the resistance, by 36% to 39%.", "in_r²SCAN": {"guest's_neighbours_within_1.25_times_its_shortest_bonds_A": {"Ru": [2.7, 2.71, 2.72, 2.72, 2.74, 2.75, 2.75, 2.75, 2.79, 2.79, 2.8, 2.8]}, "widening_over_the_clean_boundary_A": 0.03, "grains'_slide_from_the_start_A": 0.0, "largest_change_in_a_distance_under_3.5_A_from_the_start_A": 0.07, "guest's_Bader_charge_e": 1.48}, "notes_on_the_results": {"doubts": ["In r²SCAN and PBEsol and LAK this cell or the clean one lacks the second, refined self-consistent run, so their difference is less sure.", "In the transmission's longer slab r²SCAN leaves a force of 0.14 eV/Å on a relaxed atom."]}}, {"guests_per_nm2": 4.5, "guests'_spacing_along_their_rows_and_between_those_A": [2.7, 8.2], "doubts": ["Some of these results are doubtful; see the notes after them."], "results": {"r²SCAN": {"specific_resistance_fOhm_m2": 0.504, "conductance_per_fOhm_m2": 0.9324, "perfect_crystal's_ballistic_conductance_per_fOhm_m2": 1.76, "percent_of_channels_reflected": 47.0, "program's_estimate_of_the_k_sum's_error_in_the_conductance_percent": 0.7}, "PBEsol": {"specific_resistance_fOhm_m2": 0.507, "conductance_per_fOhm_m2": 0.9268, "perfect_crystal's_ballistic_conductance_per_fOhm_m2": 1.75, "percent_of_channels_reflected": 47.0, "program's_estimate_of_the_k_sum's_error_in_the_conductance_percent": 0.8}, "LAK": {"specific_resistance_fOhm_m2": 0.507, "conductance_per_fOhm_m2": 0.9315, "perfect_crystal's_ballistic_conductance_per_fOhm_m2": 1.76, "percent_of_channels_reflected": 47.2, "program's_estimate_of_the_k_sum's_error_in_the_conductance_percent": 0.7}}, "clean_boundary's_specific_resistance_fOhm_m2": {"r²SCAN": 0.319, "PBEsol": 0.32, "LAK": 0.319}, "added_resistance_fOhm_m2": {"r²SCAN": 0.185, "PBEsol": 0.187, "LAK": 0.188}, "added_as_percent_of_the_clean": {"r²SCAN": 58, "PBEsol": 58, "LAK": 59}, "agreement": "All 3 methods with a value have it raise the resistance, by 58% to 59%.", "in_r²SCAN": {"guest's_neighbours_within_1.25_times_its_shortest_bonds_A": {"Ti": [2.7, 2.7], "Ru": [2.74, 2.74, 2.77, 2.77, 2.77, 2.77, 2.78, 2.78, 2.78, 2.78]}, "widening_over_the_clean_boundary_A": 0.05, "grains'_slide_from_the_start_A": 0.01, "largest_change_in_a_distance_under_3.5_A_from_the_start_A": 0.06, "guest's_Bader_charge_e": 1.35}, "notes_on_the_results": {"doubts": ["In r²SCAN and PBEsol and LAK this cell or the clean one lacks the second, refined self-consistent run, so their difference is less sure.", "In the transmission's longer slab r²SCAN leaves a force of 0.14 eV/Å on a relaxed atom."]}}], "the_boundary": {"about": "In r²SCAN, for the clean boundary in the periodic bicrystal. A bond joins atoms within 3.24 Å. An atom is disturbed if its neighbours lie, as a root mean square, over a tenth of the shortest bond from their places in either grain.", "lattice_constants_A": [2.704, 2.704, 4.262], "energy_J_m2": 0.772, "excess_volume_A3_per_A2": 0.11, "repeat's_area_A2": 22.2, "the_boundary's_plane_is": "a mirror", "disturbed_atoms_per_nm2": 18.0, "net_bonds_missing_per_nm2": 4.5, "shortest_distances_A": {"bicrystal": {"Ru–Ru": 2.51}, "bulk": {"Ru–Ru": 2.64}}}, "structure_at_4.5_guests_per_nm2": {"guest's_place_among_the_atoms_between_counted_from_0": 14, "repeat_in_the_plane_A": [[2.7041, 0.0, 0.0], [-1.3521, 8.2173, 0.0]], "lower_crystal": {"fills_the_heights_below_A": 4.311, "vectors_A": [[-2.7041, 0.0, 0.0], [1.3521, -8.2173, 0.0], [-1.3521, 2.0022, 1.2147]], "atoms_A": [["Ru", -0.676, 5.333, 6.234], ["Ru", 0.676, 4.895, 8.461]]}, "atoms_between_A": [["Ru", 0.676, 7.093, 4.819], ["Ru", 0.676, 3.322, 5.022], ["Ru", 0.676, 0.886, 6.034], ["Ru", -0.676, 5.322, 6.232], ["Ru", 2.028, 2.89, 7.249], ["Ru", 0.676, 7.339, 7.439], ["Ru", 0.676, 4.89, 8.445], ["Ru", 0.676, 1.11, 8.669], ["Ru", -0.676, 6.88, 9.645], ["Ru", 2.028, 3.118, 9.917], ["Ru", 2.028, 0.676, 10.872], ["Ru", 0.676, 5.139, 11.126], ["Ru", 0.676, 2.694, 12.135], ["Ru", -0.676, 7.135, 12.249], ["Ti", -0.675, 4.702, 13.502], ["Ru", 2.028, 0.91, 13.502], ["Ru", -0.677, 7.135, 14.755], ["Ru", 0.675, 2.694, 14.869], ["Ru", 0.675, 5.14, 15.878], ["Ru", 2.027, 0.677, 16.132], ["Ru", 2.027, 3.118, 17.086], ["Ru", -0.677, 6.881, 17.359], ["Ru", 0.675, 1.111, 18.335], ["Ru", 0.675, 4.89, 18.559], ["Ru", 0.675, 7.34, 19.565], ["Ru", 2.027, 2.891, 19.755], ["Ru", -0.677, 5.323, 20.772], ["Ru", 0.675, 0.887, 20.97], ["Ru", 0.675, 3.323, 21.981], ["Ru", 0.675, 7.094, 22.185]], "upper_crystal": {"fills_the_heights_above_A": 22.693, "vectors_A": [[2.7041, 0.0, 0.0], [-1.3521, 8.2173, 0.0], [1.3521, -2.0022, 1.2147]], "atoms_A": [["Ru", 0.675, 4.896, 18.543], ["Ru", -0.677, 5.334, 20.77]]}}, "run_times": ["r²SCAN relaxation between two leads, in our DFT code (54 atoms): 9 s on one H200.", "r²SCAN relaxation of a bicrystal and its third vector, in our DFT code, 4 runs (88 to 132 atoms): 27 to 169 s each on 32 vCPUs (AMD EPYC, Intel Xeon).", "r²SCAN relaxation between two leads, in our DFT code, 3 runs (54 to 162 atoms): 95 to 1,140 s each on 32 vCPUs (Intel Xeon).", "r²SCAN transmission in our DFT code, 4 runs (78 to 234 atoms): 558 to 6,328 s each on 32 vCPUs (AMD EPYC 9755, Intel Xeon).", "PBEsol transmission in our DFT code, 3 runs (78 to 234 atoms): 1,333 to 5,298 s each on 32 vCPUs (AMD EPYC 9755).", "LAK transmission in our DFT code, in which at least one calculation stopped for want of memory (234 atoms): 1,141 s on 32 vCPUs (AMD EPYC 9755).", "LAK transmission in our DFT code, 4 runs (78 to 234 atoms): 797 to 4,779 s each on 32 vCPUs (AMD EPYC, AMD EPYC 9755).", "PBEsol transmission in our DFT code (78 atoms): 48 s on one H100.", "r²SCAN relaxation of a bicrystal and its third vector, in our DFT code, 2 runs (44 atoms): 54 to 150 s each on 16 vCPUs (AMD EPYC 9755, Intel Xeon)."]}